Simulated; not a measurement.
{"formula": "IrPd12Pt3", "space_group": "P4/mmm", "property": "plasma frequency and Fermi velocity", "method": {"name": "r²SCAN", "program": "The DFT code and BoltzTraP2 26.3.1", "known_error": "In our tests on 28 metals, its plasma frequencies missed the measured ones by 13% in the median and were mostly too high, most of all in the magnets Fe and FeSn, at 1.7 and 2.6 times the measured."}, "notes": ["BoltzTraP2 interpolated the bands from 10710 irreducible k-points. The sums over the Fermi surface are at 300 K, without spin–orbit coupling. The plasma frequency is Drude's, unscreened. All electrons are taken to have one mean free path λ, which isn't calculated. Correlations that make electrons heavier are left out.", "These are the figures of the magnetic order that is given, and can change much with that order.", "The remaining notes are on the crystal's structure and ground state.", "The magnetic orders were compared without spin–orbit coupling, which is strong on Pt, and can change which is lowest."], "caution": "Some of these results are doubtful; see the notes after them.", "values": {"plasma_frequency_eV": 5.09, "rms_fermi_velocity_1e5_m_per_s": 3.09, "resistivity_times_mean_free_path_1e-16_ohm_m2": 7.24, "lowest_plasma_frequency_eV": 4.53, "highest_plasma_frequency_eV": 5.36, "resistivity_times_mean_free_path_along_best_axis_1e-16_ohm_m2": 6.51, "resistivity_times_mean_free_path_along_worst_axis_1e-16_ohm_m2": 9.31, "spin_polarisation_of_current_percent": -9}, "structure": {"cell": {"a": 3.904, "c": 15.657}, "sites": [["Ir", "1a", 0, 0, 0], ["Pd", "1c", 0.5, 0.5, 0], ["Pd", "1d", 0.5, 0.5, 0.5], ["Pd", "2h", 0.5, 0.5, 0.2487], ["Pd", "4i", 0, 0.5, 0.122], ["Pd", "4i", 0, 0.5, 0.3747], ["Pt", "1b", 0, 0, 0.5], ["Pt", "2g", 0, 0, 0.2486]], "relaxed_in": "r²SCAN", "starting_structure": "a calculated one from the Alexandria database"}, "ground_state": {"method": "r²SCAN", "program": "dft", "energy_above_hull_meV_per_atom": 42, "magnetic_order": "ferromagnetic", "kind_of_order_is_decided_in_this_method": false}, "notes_on_the_results": {"notes": ["The plasma frequency is 5.36 eV in the ab plane and 4.53 along c, with a root mean square of 5.09.", "The resistivity times λ is 6.51 × 10⁻¹⁶ Ω m² in the ab plane and 9.31 along c, with a harmonic mean of 7.24.", "The mean plasma frequency is 3.45 eV for the majority spin and 3.75 eV for the minority spin, which add in squares. In these sums the two spins have 0.69 and 0.86 states per eV and atom, with root-mean-square velocities of 3.14 and 3.05 × 10⁵ m/s. With one relaxation time, the current's spin polarisation is 9%, in favour of the minority spin.", "These figures aren't quite converged: between the two densest k-meshes that were used, the lowest, the middle and the highest plasma frequency differ by 0.15, 0.17 and 0.17 eV, and their root mean square by 3%.", "The remaining notes are on the crystal's structure and ground state.", "The magnetic order is undecided, since the lowest states are too close to rank with confidence. DFT often gives a metal weak moments that the real one lacks, so this one's may not be real.", "Spin–orbit coupling takes the ground state's largest spin moment from 0.62 to 0.17 μB."]}, "run_times": {"this_property": ["r²SCAN single point with band energies, 82 runs (16 atoms, 864 k-points, spin-polarised): from 42 s to 4.6 min (both of those: bands at 255 k-points) on 16 vCPUs, summing to 2.2 h.", "BoltzTraP2, band interpolation and Boltzmann transport, 5 runs (16 atoms): from 10 s (44 bands, 44 irreducible k-points) to 41 s (45 bands, 1,467 irreducible k-points) on 4 vCPUs (Intel Xeon), summing to 1.8 min.", "BoltzTraP2, band interpolation and Boltzmann transport, 2 runs (16 atoms, 45 bands): 92 s (3,900 irreducible k-points) and 11 min (10,710 irreducible k-points) on 32 vCPUs.", "Together these used 42 vCPU-hours."]}}